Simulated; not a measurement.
{"formula": "FeAs4", "space_group": "C222_1", "property": "band gap under pressure", "method": {"name": "r²SCAN, from cells of slightly less and more volume with the shape and atoms relaxed, at 0 K", "program": "dft", "known_error": "In our tests of r²SCAN on nine mostly stiff crystals without moments, the gap's dE/d ln V was on average 1.0 eV from the measured one and its dE/dP 7 meV per GPa, though a soft crystal's error per GPa can be many times that."}, "notes": ["The remaining notes are on the crystal's structure and ground state.", "r²SCAN puts the magnetic metals Cr, Fe and Co too low in energy beside many of their compounds, so one that has been made can seem unstable, most of all where that element is among its competing phases."], "caution": "The crystal's structure or ground state is in some doubt; see the notes after the results.", "values": {"gap_slope_with_pressure_meV_per_GPa": 16.3, "gap_slope_with_log_volume_eV": -1.81, "least_direct_gap_slope_with_log_volume_eV": -2.02, "hydrostatic_bulk_modulus_GPa": 111}, "structure": {"cell": {"a": 5.389, "b": 10.97, "c": 5.931}, "sites": [["Fe", "4b", 0, 0.1787, 0.25], ["As", "8c", 0.1815, 0.1881, 0.6242], ["As", "8c", 0.2189, 0.4772, 0.7022]], "relaxed_in": "r²SCAN", "starting_structure": "a calculated one from the Alexandria database"}, "ground_state": {"method": "r²SCAN", "program": "dft", "energy_above_hull_meV_per_atom": 30, "band_gap_eV": 0.57, "magnetic_order": "none"}, "notes_on_the_results": {"notes": ["With 2% less and more volume (steps of 0.02 in ln V), and the shape and atoms relaxed, the pressure changes by +2.32 and −2.10 GPa, which is a bulk modulus of 111 GPa. Each 1% of volume changes a by 0.27%, b by 0.37% and c by 0.36%.", "The r²SCAN gap changes by +37 meV when squeezed and by −35 meV when stretched, so dE/d ln V is −1.81 eV and dE/dP is 16.3 meV per GPa.", "The least direct gap changes by +41 meV when squeezed and by −40 meV when stretched, so its dE/d ln V is −2.02 eV and its dE/dP is 18.3 meV per GPa.", "The remaining notes are on the crystal's structure and ground state.", "Another structure of this formula, one built by analogy with a form of FeP₄, in space group C2/c, lies 13 meV per atom below the crystal.", "At its size, the gap in r²SCAN is typically 20 to 40% too narrow, by our tests, and can be under half the real one."]}, "run_times": {"this_property": ["r²SCAN relaxation in a fixed cell, 6 runs (10 atoms, 240 k-points): from 11 s (2 steps) to 18 s (4 steps) on 16 vCPUs, summing to 91 s.", "r²SCAN single point with band energies, 3 runs (10 atoms, 144 k-points, bands at 53 k-points): 22 to 29 s each on 4 vCPUs (Intel Xeon), summing to 74 s.", "Together these used 29 vCPU-minutes."]}}